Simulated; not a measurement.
{"formula": "Ba2Au2Zn15", "space_group": "R-3m", "property": "orbital make-up of the electronic states", "method": {"name": "r²SCAN, with Löwdin's projections of the states", "program": "our DFT code", "known_error": "In our tests on 61 crystals, our DFT code and VASP agreed within 0.05 eV on a centre and 1 point on a share nine times in ten, but another choice of orbitals often changes a share by 10 to 60% of itself, and typically moves a centre by 0.1 eV, or by 0.3 for an early metal's d and 0.7 for a metal's p."}, "notes": ["Our DFT code projects the states on free atoms' orbitals, made orthogonal by Löwdin's method, and our own script averages over energy, so counts and shares are approximate.", "A shell's centre is the mean energy of the middle 80% of its filled states, over all its element's atoms, and its marks are the means around their 10% and 90% points. Its count includes its share of the bonds, so a formally empty shell has one too.", "In our tests against measurement (in arXiv:1505.05245 and arXiv:2007.11150), r²SCAN put the d states of Zn and Cd 1.6 to 3.2 eV too high.", "Energies are from the Fermi level, and states are counted down to −12 eV, or −17 for Ba 5p and Zn 3d. A shell may have gaps between its marks, so its centre is a mean and needn't be a level. Weight in a distant band can pull a mark far out, and the centre too.", "Densities of states are of both spins, and are converged to about 5%, except beside narrow peaks and in dips. Those at the Fermi level are averaged over about 0.1 eV, so beside a steep edge they take in its tail.", "The empty d shell of Ba is projected on for the shares, and not for the counts.", "The d shell of Ba is wide enough to take in part of the neighbours' states, so its weight at the Fermi level can be too high.", "These states are calculated without spin–orbit coupling, which would split Au 5d and Ba 5p."], "caution": "Some of these results are doubtful; see the notes after them.", "values": {"filled_shells": {"Ba 5p": {"electrons_per_atom": 6.0, "centre_eV": -13.18, "lower_mark_eV": -13.3, "upper_mark_eV": -12.4}, "Au 5d": {"electrons_per_atom": 9.8, "centre_eV": -4.86, "lower_mark_eV": -6.5, "upper_mark_eV": -3.5}, "Zn 3d": {"electrons_per_atom": 10.0, "centre_eV": -7.54, "lower_mark_eV": -8.1, "upper_mark_eV": -7.0}}, "states_at_the_fermi_level_per_eV_per_atom": 0.4, "mean_states_per_eV_per_atom_in_ranges_from_the_fermi_level": {"−1.5 to 0 eV": 0.35, "−0.3 to 0 eV": 0.35, "0 to 0.3 eV": 0.37, "0 to 1.5 eV": 0.26}, "shares_at_the_fermi_level_percent": {"Ba 5d": 27, "Au 5d": 2, "Zn 3d": 2, "the rest": 70}, "states_at_the_fermi_level_per_eV_per_atom_of_its_element": {"Ba 5d": 1.0, "Au 5d": 0.072, "Zn 3d": 0.008}}, "structure": {"cell": {"a": 9.297, "c": 13.538}, "sites": [["Ba", "6c", 0, 0, 0.3446], ["Au", "6c", 0, 0, 0.1089], ["Zn", "9d", 0.5, 0, 0.5], ["Zn", "18f", 0.2814, 0, 0], ["Zn", "18h", 0.1651, 0.8349, 0.1742]], "relaxed_in": "r²SCAN", "starting_structure": "a calculated one from the Alexandria database"}, "ground_state": {"method": "r²SCAN", "program": "our DFT code", "energy_above_hull_meV_per_atom": 101, "magnetic_order": "none"}, "notes_on_the_results": {"notes": ["Within 1.5 eV of the Fermi level the density of states, per eV and atom and averaged over about 0.1 eV, is highest (0.41) at −0.55 eV. Within 1.5 eV of the Fermi level it is lowest (0.19) at +0.65 eV.", "The rest of the states lies in shells that aren't named, such as most elements' outer s, or in no orbital, as between the atoms. At the Fermi level it is so large that the named shells are a poor description. Most metals' empty p shells aren't projected on, so their neighbours' counts and shares take in part of that weight."]}, "run_times": {"this_property": ["Our DFT code, r²SCAN single point with density of states, 2 runs (19 atoms, 5×5×5 k-mesh, 10×10×10 k-mesh for the density of states): 27 to 64 s each on 16 vCPUs.", "Of these, the runs added for the analysis of the shells (methods run: r²SCAN) used 17 vCPU-minutes.", "Of these, the runs added for the analysis of the Fermi level (methods run: r²SCAN) used 7.2 vCPU-minutes.", "A calculation may also rest on runs that weren't added for it."]}}